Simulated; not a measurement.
{"material": "monolayer MoS₂ on Pd(100)", "family": "contacts to monolayer semiconductors", "design": {"channel": "MoS2", "contact": "Pd", "face": "(100)"}, "system": "monolayer MoS₂ on Pd(100)", "channel": "MoS₂", "contact": "Pd", "contact_structure": "fcc", "contact_face": "(100)", "method": "One unstrained sheet on a slab of the contact, relaxed in r²SCAN+rVV10 by our DFT code, with 0.1 eV of Gaussian smearing, from a structure that the learned potential PET-MAD had chosen and relaxed. The free sheet's HSE06 band edges, with spin–orbit shifts from r²SCAN in VASP, are placed by the electrostatic potential at the sheet's innermost atoms. The values are the cells' weighted mean.", "check_against_measurements": {"summary": "Against published spectra of 18 monolayers on clean conductors (such as those of Bruix et al.), hole barriers were 0.20 eV off (root mean square, and 0.64 at worst), and the change from one channel to another 0.13 eV off, while three monolayer transistors' electron barriers (Xing et al. and Liu et al.) were 0.16 to 0.63 eV under the calculated ones. The change from one contact to another is much less sure: in those spectra it was 0.23 eV off, no better than predicting no change (0.20), and in devices, mostly of thicker flakes that were calculated as one sheet, it was 0.34 eV off against 0.42, a gain that rests on one laboratory's series, with only 5 of 14 large calculated changes measured at half their size or more. One more measured contact gave no result, as its relaxation didn't settle. A later comparison, with one spectrum each of MoSSe, WSSe, PtTe₂, phosphorene, arsenene and PbI₂ (such as that of Sakano et al.), was worse: their hole barriers were 0.38 eV off (0.73 for phosphorene), and a change of channel 0.41 eV, against 0.73 for predicting none. Beyond those, only the dichalcogenides of Mo and W, PtSe₂, InSe and GaSe were compared. The other properties, the metallic compounds and most of the other contacts weren't.", "properties": {"electron barrier": {"bar": "missed, with an error of 0.23 eV in a change of contact in spectra, against 0.20 for predicting no change, though it met the bar in devices and, over all the spectra, for a change of channel", "least_change_taken_as_resolved": "0.45 eV"}, "hole barrier": {"bar": "missed, with an error of 0.23 eV in a change of contact in spectra, against 0.20 for predicting no change, though it met the bar in devices and, over all the spectra, for a change of channel", "least_change_taken_as_resolved": "0.45 eV"}}, "failed": {"a barrier's change between two contacts, against spectra": "an error in a change of 0.23 eV, against a bar of 0.40 and 0.20 for predicting no change, though it beat that against devices"}}, "limits": "This is an ideal, clean and static contact to an undoped sheet, unlike a metal that is evaporated straight onto one. The free sheet's edges are moved rigidly, which leaves out the contact's screening of the gap and the mixing of their states. Barriers read from transistors can be far lower. Only Fe, Co and Ni have spin, and no charge density wave is looked for. The sheet can shift one thin slab's work function by up to about 0.3 eV.", "caution": "Some of these results are doubtful; see the notes after them.", "definitions": "The electron barrier is the sheet's conduction edge less the Fermi level, and the hole barrier the Fermi level less its valence edge. The spacing is between the two facing planes of atoms. The work of separation parts the two without letting either relax.", "free_sheet": {"lattice_A": [3.172, 3.172], "ionisation_energy_eV": 6.305, "electron_affinity_eV": 4.228}, "values": {"electron_barrier_eV": 0.952, "hole_barrier_eV": 1.125, "work_function_of_slab_underside_eV": 5.16, "vacuum_level_change_on_adding_sheet_eV": -0.032, "rigid_work_of_separation_J_per_m2": 1.659, "spacing_between_outer_planes_A": 2.211}, "cells": [{"contact_thickness": "5 planes", "contact_strains": [0.0093, -0.001], "area_A2": 61.01, "weight": 0.5, "values": {"electron_barrier_eV": 0.948, "hole_barrier_eV": 1.13, "work_function_of_slab_underside_eV": 5.157, "vacuum_level_change_on_adding_sheet_eV": -0.033, "rigid_work_of_separation_J_per_m2": 1.639, "spacing_between_outer_planes_A": 2.214}, "largest_force_eV_per_A": 0.004, "structure_from_learned_potential": {"cell_A": [[0.0, 5.495, 0.0], [-11.103, -2.747, 0.0], [0.0, 0.0, 27.156]], "symbols": ["Mo", "S", "S", "Mo", "S", "S", "Mo", "S", "S", "Mo", "S", "S", "Mo", "S", "S", "Mo", "S", "S", "Mo", "S", "S", "Pd", "Pd", "Pd", "Pd", "Pd", "Pd", "Pd", "Pd", "Pd", "Pd", "Pd", "Pd", "Pd", "Pd", "Pd", "Pd", "Pd", "Pd", "Pd", "Pd", "Pd", "Pd", "Pd", "Pd", "Pd", "Pd", "Pd", "Pd", "Pd", "Pd", "Pd", "Pd", "Pd", "Pd", "Pd", "Pd", "Pd", "Pd", "Pd", "Pd"], "positions_A": [[-15.528, 3.721, 18.59], [-15.525, 5.547, 20.15], [-15.54, 5.52, 16.982], [-12.357, 3.723, 18.589], [-12.359, 5.548, 20.149], [-12.349, 5.518, 16.973], [-13.942, 6.443, 18.578], [-13.941, 8.283, 20.144], [-13.94, 8.289, 17.05], [-9.185, 3.713, 18.597], [-9.186, 5.544, 20.155], [-9.164, 5.527, 17.014], [-10.773, 6.445, 18.586], [-10.776, 8.284, 20.15], [-10.779, 8.286, 17.049], [-6.01, 3.7, 18.59], [-6.007, 5.538, 20.152], [-5.998, 5.536, 17.045], [-7.598, 6.456, 18.596], [-7.598, 8.29, 20.156], [-7.618, 8.278, 17.027], [0.017, 0.002, 14.784], [-2.777, 0.005, 14.779], [-5.571, -0.001, 14.789], [-8.355, -0.005, 14.797], [-0.018, 2.749, 14.822], [-2.776, 2.753, 14.844], [-5.531, 2.747, 14.806], [-8.299, 2.743, 14.793], [-9.715, 1.374, 12.829], [-1.388, 4.121, 12.829], [-4.164, 4.121, 12.829], [-6.939, -1.374, 12.829], [-9.715, -1.374, 12.829], [-1.388, 1.374, 12.829], [-4.164, 1.374, 12.829], [-6.939, 1.374, 12.829], [-8.327, 0.0, 10.875], [0.0, 2.747, 10.875], [-2.776, 2.747, 10.875], [-5.552, 2.747, 10.875], [-8.327, 2.747, 10.875], [0.0, 0.0, 10.875], [-2.776, 0.0, 10.875], [-5.552, 0.0, 10.875], [-6.939, -1.374, 8.926], [-9.715, -1.374, 8.926], [-1.388, 1.374, 8.926], [-4.164, 1.374, 8.926], [-6.939, 1.374, 8.926], [-9.715, 1.374, 8.926], [-1.388, 4.121, 8.926], [-4.164, 4.121, 8.926], [-5.552, 2.747, 7.0], [-8.327, 2.747, 7.0], [0.0, 0.0, 7.0], [-2.776, 0.0, 7.0], [-5.552, 0.0, 7.0], [-8.327, 0.0, 7.0], [0.0, 2.747, 7.0], [-2.776, 2.747, 7.0]]}, "structure_after_dft": {"cell_A": [[0.0, 5.495, 0.0], [-11.103, -2.747, 0.0], [0.0, 0.0, 27.156]], "symbols": ["Mo", "S", "S", "Mo", "S", "S", "Mo", "S", "S", "Mo", "S", "S", "Mo", "S", "S", "Mo", "S", "S", "Mo", "S", "S", "Pd", "Pd", "Pd", "Pd", "Pd", "Pd", "Pd", "Pd", "Pd", "Pd", "Pd", "Pd", "Pd", "Pd", "Pd", "Pd", "Pd", "Pd", "Pd", "Pd", "Pd", "Pd", "Pd", "Pd", "Pd", "Pd", "Pd", "Pd", "Pd", "Pd", "Pd", "Pd", "Pd", "Pd", "Pd", "Pd", "Pd", "Pd", "Pd", "Pd"], "positions_A": [[-15.527, 3.712, 18.581], [-15.527, 5.546, 20.124], [-15.54, 5.518, 16.971], [-12.357, 3.713, 18.579], [-12.358, 5.547, 20.121], [-12.351, 5.516, 16.96], [-13.943, 6.451, 18.565], [-13.941, 8.28, 20.13], [-13.941, 8.289, 17.028], [-9.187, 3.708, 18.583], [-9.185, 5.542, 20.131], [-9.163, 5.525, 16.997], [-10.768, 6.451, 18.57], [-10.774, 8.281, 20.132], [-10.782, 8.286, 17.024], [-6.014, 3.704, 18.574], [-6.008, 5.535, 20.133], [-5.996, 5.536, 17.021], [-7.595, 6.454, 18.582], [-7.598, 8.288, 20.133], [-7.619, 8.275, 17.007], [0.01, -0.01, 14.772], [-2.777, -0.011, 14.769], [-5.565, -0.01, 14.774], [-8.351, -0.008, 14.783], [-0.02, 2.74, 14.803], [-2.771, 2.74, 14.821], [-5.528, 2.741, 14.795], [-8.305, 2.74, 14.78], [-9.715, 1.374, 12.809], [-1.388, 4.121, 12.809], [-4.164, 4.121, 12.809], [-6.939, -1.374, 12.809], [-9.715, -1.374, 12.809], [-1.388, 1.374, 12.809], [-4.164, 1.374, 12.809], [-6.939, 1.374, 12.809], [-8.327, 0.0, 10.877], [0.0, 2.747, 10.877], [-2.776, 2.747, 10.877], [-5.552, 2.747, 10.877], [-8.327, 2.747, 10.877], [0.0, 0.0, 10.877], [-2.776, 0.0, 10.877], [-5.552, 0.0, 10.877], [-6.939, -1.374, 8.954], [-9.715, -1.374, 8.954], [-1.388, 1.374, 8.954], [-4.164, 1.374, 8.954], [-6.939, 1.374, 8.954], [-9.715, 1.374, 8.954], [-1.388, 4.121, 8.954], [-4.164, 4.121, 8.954], [-5.552, 2.747, 7.041], [-8.327, 2.747, 7.041], [0.0, 0.0, 7.041], [-2.776, 0.0, 7.041], [-5.552, 0.0, 7.041], [-8.327, 0.0, 7.041], [0.0, 2.747, 7.041], [-2.776, 2.747, 7.041]]}}, {"contact_thickness": "6 planes", "contact_strains": [0.0093, -0.001], "area_A2": 61.01, "weight": 0.5, "values": {"electron_barrier_eV": 0.957, "hole_barrier_eV": 1.121, "work_function_of_slab_underside_eV": 5.163, "vacuum_level_change_on_adding_sheet_eV": -0.031, "rigid_work_of_separation_J_per_m2": 1.679, "spacing_between_outer_planes_A": 2.207}, "largest_force_eV_per_A": 0.004, "structure_from_learned_potential": {"cell_A": [[0.0, 5.495, 0.0], [-11.103, -2.747, 0.0], [0.0, 0.0, 29.104]], "symbols": ["Mo", "S", "S", "Mo", "S", "S", "Mo", "S", "S", "Mo", "S", "S", "Mo", "S", "S", "Mo", "S", "S", "Mo", "S", "S", "Pd", "Pd", "Pd", "Pd", "Pd", "Pd", "Pd", "Pd", "Pd", "Pd", "Pd", "Pd", "Pd", "Pd", "Pd", "Pd", "Pd", "Pd", "Pd", "Pd", "Pd", "Pd", "Pd", "Pd", "Pd", "Pd", "Pd", "Pd", "Pd", "Pd", "Pd", "Pd", "Pd", "Pd", "Pd", "Pd", "Pd", "Pd", "Pd", "Pd", "Pd", "Pd", "Pd", "Pd", "Pd", "Pd", "Pd", "Pd"], "positions_A": [[-16.704, 0.947, 20.524], [-16.703, 2.786, 22.089], [-16.702, 2.793, 18.996], [-13.535, 0.95, 20.533], [-13.539, 2.789, 22.097], [-13.54, 2.79, 18.995], [-15.119, 3.722, 20.534], [-15.122, 5.546, 22.094], [-15.109, 5.518, 18.919], [-10.36, 0.961, 20.544], [-10.36, 2.794, 22.104], [-10.38, 2.782, 18.974], [-11.947, 3.712, 20.544], [-11.948, 5.543, 22.104], [-11.925, 5.527, 18.964], [-7.187, 0.973, 20.536], [-7.183, 2.798, 22.095], [-7.2, 2.772, 18.926], [-8.772, 3.699, 20.536], [-8.768, 5.537, 22.099], [-8.761, 5.535, 18.993], [0.029, -0.002, 16.739], [-2.757, 0.001, 16.73], [-5.552, 0.002, 16.724], [-8.347, -0.001, 16.734], [-0.029, 2.745, 16.743], [-2.795, 2.748, 16.765], [-5.552, 2.75, 16.789], [-8.307, 2.747, 16.753], [-9.715, 1.374, 14.777], [-1.388, 4.121, 14.777], [-4.164, 4.121, 14.777], [-6.939, -1.374, 14.777], [-9.715, -1.374, 14.777], [-1.388, 1.374, 14.777], [-4.164, 1.374, 14.777], [-6.939, 1.374, 14.777], [-8.327, 0.0, 12.822], [0.0, 2.747, 12.822], [-2.776, 2.747, 12.822], [-5.552, 2.747, 12.822], [-8.327, 2.747, 12.822], [0.0, 0.0, 12.822], [-2.776, 0.0, 12.822], [-5.552, 0.0, 12.822], [-6.939, -1.374, 10.871], [-9.715, -1.374, 10.871], [-1.388, 1.374, 10.871], [-4.164, 1.374, 10.871], [-6.939, 1.374, 10.871], [-9.715, 1.374, 10.871], [-1.388, 4.121, 10.871], [-4.164, 4.121, 10.871], [-5.552, 2.747, 8.925], [-8.327, 2.747, 8.925], [0.0, 0.0, 8.925], [-2.776, 0.0, 8.925], [-5.552, 0.0, 8.925], [-8.327, 0.0, 8.925], [0.0, 2.747, 8.925], [-2.776, 2.747, 8.925], [-4.164, 1.374, 7.0], [-6.939, 1.374, 7.0], [-9.715, 1.374, 7.0], [-1.388, 4.121, 7.0], [-4.164, 4.121, 7.0], [-6.939, -1.374, 7.0], [-9.715, -1.374, 7.0], [-1.388, 1.374, 7.0]]}, "structure_after_dft": {"cell_A": [[0.0, 5.495, 0.0], [-11.103, -2.747, 0.0], [0.0, 0.0, 29.104]], "symbols": ["Mo", "S", "S", "Mo", "S", "S", "Mo", "S", "S", "Mo", "S", "S", "Mo", "S", "S", "Mo", "S", "S", "Mo", "S", "S", "Pd", "Pd", "Pd", "Pd", "Pd", "Pd", "Pd", "Pd", "Pd", "Pd", "Pd", "Pd", "Pd", "Pd", "Pd", "Pd", "Pd", "Pd", "Pd", "Pd", "Pd", "Pd", "Pd", "Pd", "Pd", "Pd", "Pd", "Pd", "Pd", "Pd", "Pd", "Pd", "Pd", "Pd", "Pd", "Pd", "Pd", "Pd", "Pd", "Pd", "Pd", "Pd", "Pd", "Pd", "Pd", "Pd", "Pd", "Pd"], "positions_A": [[-16.704, 0.952, 20.501], [-16.703, 2.779, 22.067], [-16.702, 2.788, 18.964], [-13.529, 0.951, 20.507], [-13.536, 2.781, 22.069], [-13.543, 2.784, 18.962], [-15.119, 3.706, 20.516], [-15.119, 5.541, 22.057], [-15.111, 5.509, 18.896], [-10.356, 0.953, 20.519], [-10.36, 2.787, 22.07], [-10.381, 2.774, 18.944], [-11.949, 3.702, 20.52], [-11.947, 5.536, 22.069], [-11.924, 5.518, 18.936], [-7.185, 0.958, 20.517], [-7.185, 2.793, 22.06], [-7.198, 2.763, 18.904], [-8.776, 3.699, 20.51], [-8.769, 5.529, 22.071], [-8.758, 5.529, 18.959], [0.02, -0.007, 16.724], [-2.767, -0.009, 16.714], [-5.552, -0.011, 16.709], [-8.339, -0.01, 16.716], [-0.022, 2.74, 16.726], [-2.795, 2.741, 16.747], [-5.549, 2.74, 16.77], [-8.307, 2.741, 16.74], [-9.715, 1.374, 14.749], [-1.388, 4.121, 14.749], [-4.164, 4.121, 14.749], [-6.939, -1.374, 14.749], [-9.715, -1.374, 14.749], [-1.388, 1.374, 14.749], [-4.164, 1.374, 14.749], [-6.939, 1.374, 14.749], [-8.327, 0.0, 12.814], [0.0, 2.747, 12.814], [-2.776, 2.747, 12.814], [-5.552, 2.747, 12.814], [-8.327, 2.747, 12.814], [0.0, 0.0, 12.814], [-2.776, 0.0, 12.814], [-5.552, 0.0, 12.814], [-6.939, -1.374, 10.887], [-9.715, -1.374, 10.887], [-1.388, 1.374, 10.887], [-4.164, 1.374, 10.887], [-6.939, 1.374, 10.887], [-9.715, 1.374, 10.887], [-1.388, 4.121, 10.887], [-4.164, 4.121, 10.887], [-5.552, 2.747, 8.968], [-8.327, 2.747, 8.968], [0.0, 0.0, 8.968], [-2.776, 0.0, 8.968], [-5.552, 0.0, 8.968], [-8.327, 0.0, 8.968], [0.0, 2.747, 8.968], [-2.776, 2.747, 8.968], [-4.164, 1.374, 7.052], [-6.939, 1.374, 7.052], [-9.715, 1.374, 7.052], [-1.388, 4.121, 7.052], [-4.164, 4.121, 7.052], [-6.939, -1.374, 7.052], [-9.715, -1.374, 7.052], [-1.388, 1.374, 7.052]]}}], "notes_on_the_results": {"notes": ["the sheet is chemically bound, by over 1 J/m², so mixed states may lie in its gap, and the barriers only say where the free sheet's edges would lie"]}, "run_times": ["starting structure from the learned potential PET-MAD, 2 runs (61 to 69 atoms): 36 to 44 s each on 16 vCPUs (AMD EPYC).", "r²SCAN+rVV10 relaxation in our DFT code, 2 runs (61 to 69 atoms): 568 to 942 s each on 16 vCPUs (AMD EPYC).", "r²SCAN+rVV10 single point in our DFT code (61 atoms): 406 s on 16 vCPUs (Intel Xeon).", "r²SCAN+rVV10 single points on the whole and its two parts in our DFT code, 2 runs (61 to 69 atoms): 130 to 134 s each on 16 vCPUs (AMD EPYC).", "r²SCAN+rVV10 single point in our DFT code (69 atoms): 152 s on 60 vCPUs (AMD EPYC)."]}